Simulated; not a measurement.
{"formula": "Cr3SeBr7", "space_group": "P3m1", "property": "magnetic ordering temperature, exchange couplings and magnons", "method": {"name": "r²SCAN+U+rVV10 (U = 1 eV on Cr) fit to collinear orders' energies, with a classical Monte Carlo", "program": "The DFT code and UppASD 6.0.2", "known_error": "On oxides and fluorides with a U it was mostly too low, and came within a quarter of the measured ordering temperature for 7 of 9 in our first test but only 1 of 11 in a second, where it gave 0.1 to 2 times the measured one, and it was far too high for a ferromagnetic iodide."}, "notes": ["The couplings are from the energies of collinear orders, with the relaxed crystal held. 17 runs were made, in cells of up to 22 atoms. The k-meshes have 18 to 48 points.", "The Curie–Weiss temperature is much rougher than an ordering temperature, and can have the wrong sign where couplings compete.", "A coupling's neighbours are the number of such pairs that an atom of its first site has, on average.", "With the same couplings, quantum spins S would have mean-field and Curie–Weiss temperatures (S + 1)/S times as large as these classical ones.", "With a U the couplings and magnons may still be too strong. Classical spins order too low, which can hide that in the temperature.", "The remaining notes are on the crystal's structure and ground state.", "In our tests on five chlorides and bromides, the gap in r²SCAN with a U was up to 1.5 eV too narrow.", "r²SCAN+U+rVV10 can choose the wrong magnetic order, or give one to a crystal that really has none."], "values": {"curie_temperature_K": 63, "mean_field_temperature_K": 240, "curie_weiss_temperature_K": 240, "model_keeps_the_order": true, "magnon_bandwidth_meV": 67, "spin_wave_stiffness_meV_Å2": 36, "exchange_stiffness_pJ_per_m": 0.46, "mean_spins_with_what_they_induce_μB": {"Cr": 3.0}, "chief_couplings": [{"pair": "Cr–Cr", "distance_Å": 3.58, "neighbours": 2, "J_meV": 26.8}, {"pair": "Cr–Cr", "distance_Å": 3.72, "neighbours": 2, "J_meV": 5.3}, {"pair": "Cr–Cr", "distance_Å": 6.32, "neighbours": 4, "J_meV": 0.18}, {"pair": "Cr–Cr", "distance_Å": 7.05, "neighbours": 4, "J_meV": 0.4}, {"pair": "Cr–Cr", "distance_Å": 7.12, "neighbours": 4, "J_meV": 0.09}, {"pair": "Cr–Cr", "distance_Å": 7.3, "neighbours": 4, "J_meV": -1.1}, {"pair": "Cr–Cr", "distance_Å": 7.3, "neighbours": 2, "J_meV": -0.22}]}, "structure": {"cell": {"a": 7.299, "c": 6.068}, "sites": [["Cr", "3d", 0.1636, 0.8364, 0], ["Se", "1a", 0, 0, 0.2269], ["Br", "1b", "1/3", "2/3", 0.7516], ["Br", "3d", 0.4959, 0.5041, 0.2305], ["Br", "3d", 0.8378, 0.1622, 0.7618]], "relaxed_in": "r²SCAN+U+rVV10 (U = 1 eV on Cr)", "starting_structure": "a calculated one, made by putting other elements into a structure from the Materials Project or the Crystallography Open Database and relaxing it with the learned potential PET-OMat"}, "ground_state": {"method": "r²SCAN+U+rVV10", "program": "dft", "energy_above_hull_meV_per_atom": 12, "magnetic_order": "ferromagnetic"}, "notes_on_the_results": {"notes": ["They are fitted to E = −Σ J e·e over pairs of unit vectors, so a positive J favours parallel spins. There are 8 couplings, out to 7.3 Å, which take in those of longer bonds. Of the couplings, 1 is too small to tell from none, and taken as none. The fit misses the energies by 0.11 meV per spin, where those energies span 45 meV per spin.", "All of one atom's couplings add up to: Cr +62.1 meV.", "In the model this order is stable against every small turn, so no spiral, canting or other order lies lower.", "The magnons are from linear spin-wave theory without anisotropy. Their stiffness is the geometric mean of three principal values that run from 24 to 44 meV Å²."]}, "run_times": {"this_property": ["r²SCAN+U+rVV10 single point, 2 runs (11 atoms, 48 k-points, spin-polarised): 25 to 29 s each on 4 vCPUs (Intel Xeon).", "r²SCAN+U+rVV10 single point, 15 runs (22 atoms, spin-polarised): from 10 s (36 k-points) to 34 s (24 k-points) on 16 vCPUs (Intel Xeon), summing to 4.6 min.", "UppASD, classical Heisenberg Monte Carlo temperature scan with the model's ground state and spin waves (3 spins and 33 couplings per cell, supercells of some thousands of spins): 19 s on 16 vCPUs (AMD EPYC).", "Together these used 82 vCPU-minutes."]}}